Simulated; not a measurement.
{"formula": "Ni3Ge2", "space_group": "R-3m", "property": "orbital make-up of the electronic states", "method": {"name": "r²SCAN, with Löwdin's projections of the states", "program": "our DFT code", "known_error": "In our tests on 61 crystals, our DFT code and VASP agreed within 0.05 eV on a centre and 1 point on a share nine times in ten, but another choice of orbitals often changes a share by 10 to 60% of itself, and typically moves a centre by 0.1 eV, or by 0.3 for an early metal's d and 0.7 for a metal's p."}, "notes": ["Our DFT code projects the states on free atoms' orbitals, made orthogonal by Löwdin's method, and our own script averages over energy, so counts and shares are approximate.", "A shell's centre is the mean energy of the middle 80% of its filled states, over all its element's atoms, and its marks are the means around their 10% and 90% points. Its count includes its share of the bonds, so a formally empty shell has one too.", "Energies are from the Fermi level, and states are counted down to −12 eV, or −17 for Ge 4s and Ge 4p. A shell may have gaps between its marks, so its centre is a mean and needn't be a level. Weight in a distant band can pull a mark far out, and the centre too.", "Densities of states are of both spins, and are converged to about 5%, except beside narrow peaks and in dips. Those at the Fermi level are averaged over about 0.1 eV, so beside a steep edge they take in its tail.", "The rest of the states lies in shells that aren't named, such as most elements' outer s, or in no orbital, as between the atoms. Most metals' empty p shells aren't projected on, so their neighbours' counts and shares take in part of that weight."], "caution": "The crystal's structure or ground state is in some doubt; see the notes after the results.", "structure": {"cell": {"a": 4.936, "c": 18.414}, "sites": [["Ni", "18h", 0.1642, 0.8358, 0.4379], ["Ge", "6c", 0, 0, 0.1205], ["Ge", "6c", 0, 0, 0.331]], "relaxed_in": "r²SCAN", "starting_structure": "a calculated one from the Open Quantum Materials Database"}, "values": {"filled_shells": {"Ni 3d": {"electrons_per_atom": 8.9, "centre_eV": -2.34, "lower_mark_eV": -4.3, "upper_mark_eV": -1.0}, "Ge 4s": {"electrons_per_atom": 1.5, "centre_eV": -9.46, "lower_mark_eV": -11.8, "upper_mark_eV": -4.1}, "Ge 4p": {"electrons_per_atom": 2.9, "centre_eV": -4.36, "lower_mark_eV": -7.9, "upper_mark_eV": -1.5}}, "states_at_the_fermi_level_per_eV_per_atom": 0.6, "mean_states_per_eV_per_atom_in_ranges_from_the_fermi_level": {"−1.5 to 0 eV": 1.11, "−0.3 to 0 eV": 0.62, "0 to 0.3 eV": 0.45, "0 to 1.5 eV": 0.41}, "shares_at_the_fermi_level_percent": {"Ni 3d": 71, "Ge 4p": 23, "Ge 4s": 3, "the rest": 2}, "states_at_the_fermi_level_per_eV_per_atom_of_its_element": {"Ni 3d": 0.71, "Ge 4s": 0.047, "Ge 4p": 0.35}}, "ground_state": {"method": "r²SCAN", "program": "our DFT code", "energy_above_hull_meV_per_atom": 6, "magnetic_order": "none"}, "notes_on_the_results": {"notes": ["Within 1.5 eV of the Fermi level the density of states, per eV and atom and averaged over about 0.1 eV, is highest (3.15) at −1.30 eV. It stays above half of that from −1.73 to −1.12 eV, which reaches beyond those 1.5 eV. Within 1.5 eV of the Fermi level it is lowest (0.26) at −0.45 eV.", "The remaining notes are on the crystal's structure and ground state.", "The crystal lies 6 meV per atom above another structure of this formula, one built by analogy with a form of Ni₃Sn₂, in space group Pnma."]}, "run_times": {"this_property": ["Our DFT code, r²SCAN single point with density of states (10 atoms, 9×9×9 k-mesh, 16×16×16 k-mesh for the density of states): 24 s on 16 vCPUs (AMD EPYC)."]}}